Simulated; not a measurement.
{"formula": "WAl4", "space_group": "Cm", "property": "relaxed structure and ground state", "method": {"name": "SCAN", "program": "VASP 6.6.1", "in_general": "The crystal is relaxed with density functional theory in VASP, a plane-wave PAW code, using SCAN, a meta-GGA functional, with spin. DFT starts from a learned potential's guess (PET-MAD or PET-OMat) where that lies near the starting structure, and from the starting structure too where the guess goes far. A few collinear magnetic orders are tried wherever a moment survives, and the relaxation keeps the starting symmetry unless such an order lowers it. All this is at 0 K, for perfectly ordered crystals, without zero-point energy, spin–orbit coupling, a Hubbard U or long-range dispersion forces. VASP gives the energies, forces and stresses, and our own optimiser moves the atoms and the cell, with the stress corrected for the finite cutoff."}, "structure": {"cell": {"a": 5.226, "b": 17.633, "c": 5.18, "beta": 99.81}, "sites": [["W", "2a", 0, 0, 0], ["W", "4b", 0.1602, 0.363, 0.6631], ["Al", "2a", 0.4883, 0, 0.8421], ["Al", "2a", 0.846, 0, 0.4807], ["Al", "4b", 0.1738, 0.1178, 0.7748], ["Al", "4b", 0.2928, 0.2333, 0.4134], ["Al", "4b", 0.3143, 0.3757, 0.1862], ["Al", "4b", 0.3359, 0.077, 0.3021], ["Al", "4b", 0.4681, 0.2495, 0.9217]], "relaxed_in": "SCAN", "starting_structure": "a calculated one from the Materials Project", "before_relaxation": {"space_group": "Cm", "cell": {"a": 5.238, "b": 17.684, "c": 5.199, "beta": 99.7}, "sites": [["W", "2a", 0, 0, 0], ["W", "4b", 0.1607, 0.3634, 0.6632], ["Al", "2a", 0.486, 0, 0.8409], ["Al", "2a", 0.8436, 0, 0.4792], ["Al", "4b", 0.1753, 0.1183, 0.7773], ["Al", "4b", 0.2987, 0.2342, 0.4128], ["Al", "4b", 0.3148, 0.3754, 0.1868], ["Al", "4b", 0.3345, 0.077, 0.3039], ["Al", "4b", 0.4672, 0.2497, 0.9216]]}}, "values": {"volume_Å3_per_atom": 15.68, "density_g_per_cm3": 6.18, "formation_energy_eV_per_atom": -0.162, "band_gap_eV": 0.0, "magnetic_order": "ferromagnetic", "net_spin_moment_μB_per_formula_unit": 0.13, "largest_atomic_spin_moment_μB": 0.08}, "notes_on_the_results": {"notes": ["Relaxed WAl₄: space group Cm, 15 atoms in the primitive cell, 15.68 Å³ per atom, 6.18 g/cm³", "Neighbours: W1 has 10 Al at 2.54 to 2.81 Å and 2 W at 3.31 Å. W2 has 11 Al at 2.53 to 2.83 Å and 1 W at 3.31 Å. Al1 and Al2 have 9 Al at 2.63 to 3.17 Å and 4 W at 2.66 to 2.83 Å. Al3 has 3 W (1 at 2.62, 1 at 2.67 and 1 at 2.72 Å) and 9 Al at 2.63 to 3.30 Å. Al4 has 9 Al at 2.65 to 3.21 Å and 2 W at 2.72 and 2.77 Å. Al5 has 3 W (1 at 2.64, 1 at 2.70 and 1 at 2.73 Å) and 10 Al at 2.66 to 3.30 Å. Al6 has 2 W at 2.53 and 2.54 Å and 10 Al at 2.72 to 3.17 Å [distorted icosahedron]. Al7 has 9 Al at 2.61 to 3.03 Å and 2 W at 2.68 and 2.77 Å.", "Formation energy: −0.162 eV per atom, from bcc W (space group Im-3m) and fcc Al (space group Fm-3m).", "Magnetism: undecided, since no order with opposed spins was tried. The results here are for parallel spins, which make it ferromagnetic, with a net moment of 0.13 μB per formula unit (μ₀M = 0.019 T). The moments within atomic spheres, whose radii are about 0.4 of each atom's shortest bond and so grow with it, are W1 0.08, W2 0.07 μB. DFT often gives a metal weak moments that the real one lacks, so these may not be real.", "This is the lowest state found from two collinear starts. On the structure relaxed from parallel spins, rougher runs with fewer k-points give the states these energies in meV per W: parallel, 0; no moments, +4.5. With each relaxed and with the full k-points, the best other state lies 4.0 meV per W higher.", "Band gap (SCAN): none, so it is a metal. The density of states at the Fermi level, averaged over about 0.1 eV, is 0.32 per eV per atom. Its spin polarisation is 14%, in favour of the minority spin."]}, "run_times": {"this_calculation": ["VASP, SCAN single point, 3 runs (15 atoms, light settings): from 7.7 min (100 k-points) to 37 min (20 k-points, spin-polarised) on 4 vCPUs (AMD EPYC), summing to 76 min.", "VASP, SCAN single point, 2 runs (15 atoms, 224 k-points): 8.2 min and 50 min (spin-polarised) on 16 vCPUs (AMD EPYC).", "The learned potential PET-OMat, finite-difference Hessian to precondition DFT's relaxation, 2 runs (15 atoms): 11 to 15 s each on 4 vCPUs (AMD EPYC).", "VASP, SCAN relaxation, 2 runs (15 atoms, 108 k-points): 14 min (3 steps) and 67 min (spin-polarised, 6 steps) on 16 vCPUs (AMD EPYC).", "VASP, SCAN single point with band energies (15 atoms, 224 k-points, bands at 154 k-points, spin-polarised): 22 min on 16 vCPUs (Intel Xeon).", "Together these used 48 vCPU-hours."]}}